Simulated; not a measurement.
{"material": "amorphous SiO₂/largely crystalline HfO₂ with an oxide layer of 75% Ti and 25% Ta", "family": "dipole layers between amorphous silica and largely crystalline hafnia", "design": {"dopant": "Ti", "codopant": "Ta", "share": 25}, "added_cations_1e14_per_cm2": {"Ta": 1.81, "Ti": 5.44}, "method": "Learned potentials made this structure. NEP89 quenched the two films, and PET-MAD relaxed them, and then, with every mass set to 25 u, melted the middle of the stack at 5000 K, held it at 3200 K for 4.5 ps, cooled it to 1400 K in 9 ps and then to 100 K, and relaxed it. r²SCAN at 500 eV (PAW, Γ point, dipole correction) then relaxed it for up to 12 steps, towards 0.12 eV/Å. Atoms tagged 0 stayed where the potentials put them, and those tagged 2 moved as one body. The undoped stacks' and crystalline oxides' values were calculated beforehand in the DFT code, with the same PAW files. A threshold shift is the vacuum step of a blank, which is the same stack with a layer of HfO₂, less this stack's.", "check_against_measurements": "This method missed its check: for six elements, differences between mean shifts were 0.32 V off, where 0.25 was allowed and predicting no change gives 0.44. That supports a large change's direction, and not its size. The other quantities are unchecked. Measured with Ti alone, in other stacks: about +0.25 V for 1 nm of its oxide (Maeng et al., Applied Physics Letters 96, 082905, 2010).", "limits": "There is no silicon channel, gate metal or fixed charge, and the layer was put at the interface by hand. The potentials have no explicit long-range electrostatics. PET-MAD's energies favour large dipoles more than r²SCAN's do, so it probably exaggerates differences between layers. The slab's free faces can set its gap. The melt's height is fixed by an assumed volume for each oxide, which the added thickness mostly repeats.", "note": "This is one small glass. Its step scatters from glass to glass by 0.6 to 1.2 V, depending on the layer, so only the mean of many is a prediction. A state's shares are as the DFT code divides it among the atoms, and another division would give other shares.", "zero_of_the_shifts": "The blank only adds HfO₂ to HfO₂, which should shift nothing, yet its vacuum step lies 0.26 ± 0.05 V from that of the stack with no layer, for an unknown cause. So the zero of these shifts is unsure by about that much, and those from the blank were mostly more negative than the measured ones.", "threshold_shift_of_all_cells_V": {"mean": -0.002, "standard_error": 0.066, "cells": 128, "mean_from_the_stack_with_no_layer": 0.263}, "r2SCAN": {"vacuum_step_hafnia_less_silica_eV": 0.753, "slab_gap_eV": 0.801, "highest_filled_state_shares": {"Si": 0.0, "O": 0.93, "Hf": 0.06, "Ta": 0.0, "Ti": 0.0}, "lowest_empty_state_shares": {"Si": 0.02, "O": 0.21, "Hf": 0.0, "Ta": 0.03, "Ti": 0.74}, "threshold_shift_V": -2.835, "largest_force_left_eV_per_angstrom": 0.08, "dopants": {"Ta": {"effective_coordination_number": 4.58, "oxygen_bond_angstrom": 1.905, "share_of_its_oxygens_on_Si": 0.5, "share_of_its_oxygens_on_Hf": 0.4}, "Ti": {"effective_coordination_number": 4.06, "oxygen_bond_angstrom": 1.85, "share_of_its_oxygens_on_Si": 0.44, "share_of_its_oxygens_on_Hf": 0.44}}, "Si_O_Si_bridges": 38, "oxygens_on_one_Si": 20, "O_O_bonds": 0}, "structure_from_the_learned_potentials": {"cell_angstrom": [10.5, 10.5, 29.0], "elements": "Si Si Si O O Si O Si O O O O O Si O Si O Si O O O Si O O Si O O O O O Si Si Si O Si Si O Si O O O O Si O Si O O O O O Si Si O O O Si Si O O O Si O O Si O O O O O O O O Hf O O O Hf O O O O O O O O O O O Hf Hf O O O O Hf O Hf Hf Hf Hf Hf O O O O Hf O Hf O Hf Hf O O O O Hf O O Hf O Hf Hf Hf O O Hf Hf O Hf Hf O O O O Hf O O O O O O O O O O O O O Ta Ti Ta O Ti O O Ti Ti O O O O O O Ti O O O Ti O", "tags": "1000001001111010101000100000111111001100000110100011111111101111011010001222122122122221111112211121212112121222112111222112211122122121112212211111111111111111111111111", "positions_angstrom": [[4.703, 6.045, 11.801], [4.351, 6.326, 8.72], [2.448, 8.462, 7.871], [2.838, 4.144, 6.031], [7.627, 9.33, 5.173], [5.653, 1.527, 7.62], [5.035, 0.917, 8.973], [7.677, 0.293, 5.868], [6.146, 0.677, 6.301], [1.09, 4.046, 15.965], [7.734, 10.113, 10.372], [4.015, 6.211, 10.314], [4.53, 7.464, 12.604], [7.079, 5.138, 5.973], [9.562, 8.743, 14.059], [1.261, 4.443, 6.281], [1.488, 3.194, 10.03], [0.442, 7.311, 6.222], [5.157, 9.184, 10.211], [1.574, 8.473, 6.487], [0.241, 3.421, 5.48], [9.214, 2.897, 5.796], [8.204, 6.692, 14.773], [8.537, 1.519, 5.137], [8.112, 7.9, 5.803], [5.745, 7.101, 8.561], [7.882, 7.853, 7.424], [10.353, 6.924, 7.672], [9.662, 3.702, 10.1], [9.438, 1.054, 9.396], [0.19, 7.389, 9.193], [9.335, 10.035, 10.196], [7.633, 6.536, 11.417], [0.476, 5.977, 9.964], [7.291, 6.694, 8.413], [4.309, 4.074, 6.709], [7.164, 8.06, 11.73], [8.49, 8.242, 15.24], [3.362, 9.729, 8.219], [4.557, 2.524, 7.022], [8.149, 4.062, 5.412], [8.451, 0.153, 7.285], [8.473, 1.536, 8.154], [9.643, 8.519, 9.754], [4.124, 10.235, 9.529], [7.405, 5.312, 7.565], [1.518, 8.306, 9.183], [3.285, 7.091, 7.785], [7.002, 2.208, 8.223], [9.685, 7.836, 5.369], [6.491, 9.387, 11.137], [9.258, 5.794, 13.923], [8.032, 6.471, 9.824], [8.882, 6.084, 12.329], [8.139, 3.155, 18.964], [1.161, 10.279, 16.847], [5.054, 0.588, 13.319], [10.499, 0.078, 11.18], [4.889, 9.942, 14.461], [4.376, 4.826, 8.144], [1.262, 2.732, 16.855], [1.618, 9.113, 12.83], [4.153, 4.804, 12.687], [0.514, 4.424, 9.441], [0.984, 4.418, 7.9], [2.865, 0.166, 10.469], [7.151, 9.097, 15.25], [9.368, 2.627, 7.394], [3.484, 0.779, 12.911], [7.318, 6.586, 5.239], [1.026, 5.926, 5.643], [5.529, 4.662, 5.784], [3.725, 8.204, 18.41], [3.746, 6.445, 22.041], [6.233, 1.199, 23.8], [3.746, 9.944, 22.042], [8.915, 1.274, 18.459], [6.275, 6.445, 21.843], [1.028, 6.441, 21.864], [1.01, 1.964, 12.316], [6.232, 4.696, 23.797], [3.433, 1.191, 23.861], [7.604, 1.115, 19.991], [8.673, 8.193, 23.863], [0.987, 4.692, 23.82], [6.233, 8.202, 23.793], [9.002, 2.938, 22.049], [10.369, 4.547, 20.22], [6.404, 10.031, 19.752], [2.124, 5.758, 16.046], [4.988, 8.195, 20.213], [2.351, 4.72, 19.75], [5.676, 2.063, 13.422], [6.275, 9.952, 21.839], [2.284, 6.442, 23.444], [3.609, 2.863, 14.9], [1.274, 6.397, 19.631], [8.886, 7.664, 18.478], [10.12, 1.19, 22.343], [1.482, 2.935, 19.826], [7.526, 9.943, 23.428], [2.201, 6.817, 17.685], [1.029, 9.943, 21.863], [10.297, 6.117, 18.151], [3.894, 4.976, 16.224], [2.284, 2.941, 23.443], [7.538, 8.346, 19.864], [10.117, 4.69, 22.346], [6.163, 3.922, 15.278], [7.525, 6.443, 23.43], [2.284, 9.942, 23.444], [9.002, 9.941, 22.047], [10.286, 8.147, 20.003], [5.12, 1.282, 20.197], [6.277, 2.941, 21.841], [6.252, 2.869, 19.756], [5.513, 4.702, 20.278], [10.445, 10.334, 17.962], [7.525, 2.939, 23.429], [3.433, 8.192, 23.86], [4.864, 4.695, 22.324], [5.95, 5.59, 16.772], [6.217, 6.608, 19.732], [1.03, 2.936, 21.861], [3.748, 2.944, 22.045], [1.216, 10.052, 19.75], [5.893, 10.049, 16.542], [8.558, 2.038, 16.474], [4.863, 8.196, 22.322], [4.865, 1.194, 22.323], [4.402, 8.48, 16.376], [0.988, 8.194, 23.821], [8.671, 4.689, 23.861], [1.19, 9.245, 15.62], [10.118, 8.192, 22.346], [8.14, 5.818, 19.533], [2.326, 1.157, 19.95], [5.567, 3.69, 17.877], [0.989, 1.194, 23.82], [8.675, 1.189, 23.862], [0.186, 2.849, 18.117], [9.003, 6.442, 22.051], [3.432, 4.694, 23.858], [9.028, 4.228, 14.248], [8.04, 4.755, 16.916], [7.487, 10.322, 17.856], [0.284, 6.338, 14.318], [7.032, 7.048, 17.676], [4.45, 7.923, 14.524], [9.201, 4.648, 18.752], [1.908, 0.295, 12.078], [6.023, 10.419, 12.236], [4.316, 2.938, 16.735], [2.33, 8.183, 19.895], [5.166, 1.38, 16.494], [4.842, 3.611, 13.961], [0.113, 2.237, 10.715], [5.559, 6.574, 14.983], [5.021, 9.789, 18.326], [10.27, 1.138, 20.164], [6.294, 5.656, 11.614], [1.187, 1.266, 16.16], [9.297, 8.253, 16.627], [8.025, 3.504, 15.657], [2.323, 9.818, 17.876], [2.682, 7.206, 14.664], [4.77, 6.433, 18.296], [0.779, 8.226, 14.217], [2.693, 2.766, 17.679]]}, "structure_after_r2SCAN": {"cell_angstrom": [10.5, 10.5, 29.0], "elements": "Si Si Si O O Si O Si O O O O O Si O Si O Si O O O Si O O Si O O O O O Si Si Si O Si Si O Si O O O O Si O Si O O O O O Si Si O O O Si Si O O O Si O O Si O O O O O O O O Hf O O O Hf O O O O O O O O O O O Hf Hf O O O O Hf O Hf Hf Hf Hf Hf O O O O Hf O Hf O Hf Hf O O O O Hf O O Hf O Hf Hf Hf O O Hf Hf O Hf Hf O O O O Hf O O O O O O O O O O O O O Ta Ti Ta O Ti O O Ti Ti O O O O O O Ti O O O Ti O", "tags": "1000001001111010101000100000111111001100000110100011111111101111011010001222122122122221111112211121212112121222112111222112211122122121112212211111111111111111111111111", "positions_angstrom": [[4.588, 6.136, 11.85], [4.351, 6.326, 8.72], [2.448, 8.462, 7.871], [2.838, 4.144, 6.031], [7.627, 9.33, 5.173], [5.653, 1.527, 7.62], [4.997, 0.941, 8.962], [7.677, 0.293, 5.868], [6.146, 0.677, 6.301], [0.714, 4.252, 16.154], [7.743, 10.195, 10.463], [3.973, 6.263, 10.306], [4.329, 7.52, 12.676], [7.079, 5.138, 5.973], [9.338, 8.994, 14.192], [1.261, 4.443, 6.281], [1.431, 3.202, 10.036], [0.442, 7.311, 6.222], [5.18, 9.237, 10.205], [1.574, 8.473, 6.487], [0.241, 3.421, 5.48], [9.214, 2.897, 5.796], [7.897, 6.978, 14.777], [8.537, 1.519, 5.137], [8.112, 7.9, 5.803], [5.745, 7.101, 8.561], [7.882, 7.853, 7.424], [10.353, 6.924, 7.672], [9.619, 3.739, 10.078], [9.43, 1.069, 9.39], [0.172, 7.408, 9.196], [9.331, 10.068, 10.228], [7.542, 6.628, 11.462], [0.451, 5.993, 9.962], [7.291, 6.694, 8.413], [4.309, 4.074, 6.709], [7.11, 8.159, 11.782], [8.201, 8.495, 15.338], [3.362, 9.729, 8.219], [4.557, 2.524, 7.022], [8.149, 4.062, 5.412], [8.451, 0.153, 7.285], [8.473, 1.536, 8.154], [9.63, 8.558, 9.744], [4.097, 10.252, 9.55], [7.405, 5.312, 7.565], [1.508, 8.307, 9.173], [3.285, 7.091, 7.785], [7.002, 2.208, 8.223], [9.685, 7.836, 5.369], [6.454, 9.492, 11.198], [8.991, 6.013, 14.069], [7.984, 6.522, 9.861], [8.764, 6.189, 12.417], [7.686, 3.416, 19.152], [0.744, 10.51, 17.057], [4.981, 0.703, 13.378], [10.516, 0.116, 11.177], [4.64, 10.044, 14.446], [4.376, 4.826, 8.144], [0.878, 2.936, 17.048], [1.568, 9.388, 13.101], [4.062, 4.849, 12.679], [0.482, 4.441, 9.437], [0.984, 4.418, 7.9], [2.853, 0.129, 10.522], [6.887, 9.39, 15.361], [9.368, 2.627, 7.394], [3.463, 1.062, 12.862], [7.318, 6.586, 5.239], [1.026, 5.926, 5.643], [5.529, 4.662, 5.784], [3.271, 8.45, 18.569], [3.225, 6.711, 22.244], [5.712, 1.465, 24.004], [3.225, 10.21, 22.246], [8.471, 1.526, 18.672], [5.755, 6.711, 22.047], [0.507, 6.707, 22.068], [0.901, 2.062, 12.338], [5.711, 4.962, 24.001], [2.913, 1.457, 24.064], [7.115, 1.376, 20.16], [8.152, 8.459, 24.067], [0.467, 4.958, 24.024], [5.712, 8.467, 23.997], [8.482, 3.204, 22.252], [9.87, 4.808, 20.421], [5.917, 10.281, 19.953], [1.753, 5.957, 16.225], [4.482, 8.461, 20.397], [1.848, 4.972, 19.908], [5.637, 2.136, 13.656], [5.754, 10.218, 22.043], [1.764, 6.708, 23.647], [3.352, 3.087, 14.95], [0.783, 6.66, 19.834], [8.41, 7.981, 18.646], [9.599, 1.456, 22.547], [0.988, 3.184, 20.067], [7.005, 10.209, 23.632], [1.762, 7.049, 17.834], [0.509, 10.209, 22.066], [9.807, 6.41, 18.37], [3.504, 5.163, 16.428], [1.764, 3.206, 23.647], [7.041, 8.595, 20.065], [9.596, 4.956, 22.55], [5.822, 4.14, 15.435], [7.005, 6.709, 23.634], [1.764, 10.208, 23.648], [8.481, 10.207, 22.25], [9.799, 8.43, 20.206], [4.637, 1.546, 20.373], [5.756, 3.207, 22.044], [5.779, 3.124, 19.96], [5.022, 4.961, 20.46], [10.016, 10.565, 18.154], [7.004, 3.205, 23.633], [2.912, 8.458, 24.063], [4.343, 4.96, 22.528], [5.529, 5.812, 16.974], [5.733, 6.871, 19.946], [0.509, 3.202, 22.065], [3.227, 3.209, 22.248], [0.756, 10.296, 19.967], [5.568, 10.23, 16.695], [8.157, 2.291, 16.68], [4.342, 8.462, 22.526], [4.344, 1.46, 22.527], [4.03, 8.707, 16.447], [0.468, 8.46, 24.024], [8.151, 4.955, 24.065], [0.855, 9.426, 15.858], [9.598, 8.458, 22.549], [7.644, 6.1, 19.723], [1.844, 1.415, 20.16], [5.16, 3.888, 18.032], [0.468, 1.46, 24.024], [8.154, 1.455, 24.066], [-0.193, 3.059, 18.305], [8.482, 6.708, 22.255], [2.911, 4.96, 24.062], [8.723, 4.473, 14.451], [7.633, 5.021, 17.096], [7.119, 10.493, 18.057], [-0.008, 6.575, 14.524], [6.604, 7.312, 17.819], [4.138, 8.072, 14.628], [8.713, 4.939, 18.963], [1.896, 0.421, 12.147], [5.928, 10.551, 12.251], [3.961, 3.123, 16.85], [1.86, 8.424, 20.057], [4.837, 1.552, 16.581], [4.671, 3.692, 14.039], [0.047, 2.276, 10.747], [5.245, 6.748, 15.154], [4.624, 9.988, 18.445], [9.786, 1.401, 20.357], [6.189, 5.782, 11.641], [0.752, 1.475, 16.332], [8.929, 8.456, 16.76], [7.68, 3.763, 15.85], [1.913, 10.083, 18.086], [2.376, 7.36, 14.795], [4.342, 6.698, 18.454], [0.537, 8.461, 14.411], [2.352, 2.925, 17.772]]}, "run_times": ["melt and quench of 2 cells with the learned potential PET-MAD, 64 runs (169 atoms): 2,321 to 8,262 s each on 4 vCPUs (AMD EPYC, Intel Xeon).", "r²SCAN relaxation, 128 runs (169 atoms): 108 to 1,834 s each on 16 vCPUs (AMD EPYC, Intel Xeon).", "HSE06 single point, 4 runs (169 atoms): 456 to 996 s each on 16 vCPUs (AMD EPYC, Intel Xeon)."]}